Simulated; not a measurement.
{"property": "hyperfine couplings of a paramagnetic defect, as ESR and ENDOR would see them", "host": "4H-SiC", "formula": "SiC", "defect": "vanadium (V, which isn't a vacancy) on a site of Si", "symbol": "V_Si", "charge": -1, "spin_S": "1", "lies_on": "the quasi-cubic site of Si", "method": "Every coupling is calculated by DFT, and not measured, in the plane-wave PAW program VASP 6.6.1 (a patched build), with the tensors as in Szász, Hornos, Marsman and Gali (Phys. Rev. B 88, 075202). Each is under its method's name: the screened hybrid HSE06; DD-PBE0, an unscreened hybrid with a share of 1/ε∞ = 0.151 of exact exchange (with ε∞ from r²SCAN in our DFT code); the meta-GGA r²SCAN; or the GGA PBEsol. With less exact exchange a trapped carrier tends to spread further. The cell has 160 sites, on r²SCAN's lattice from our DFT code, with the Γ point alone, a cutoff of 400 eV and the PAW files C, Si_GW and V_pv. The starting structure and the spin came from an earlier search over sites, shapes and spins, in r²SCAN and HSE06 in our DFT code. HSE06 relaxed it at that spin, aiming at forces under 0.05 eV/Å. Each method was then made self-consistent at that one structure and spin, from HSE06's orbitals. To show the one k-point's error, which is probably smaller in the hybrids, PBEsol was also run on a 2×2×2 Monkhorst–Pack mesh. The contact term includes VASP's perturbative term for the core's polarisation at C and V, which VASP finds with a GGA's potential in every method. It leaves out the frozen core's polarisation at Si. No zero-field splitting is given, since this method can't give one for spins on heavier atoms or on separate anions. The calculation is scalar-relativistic, with no spin–orbit coupling, and so has no g shift and no orbital term. It has no vibrations either. Nuclear spins, moments and abundances are from EasySpin's table, after Stone (IAEA INDC(NDS)-0658 and 0650). For V the quadrupole moment is from Stone's later table (INDC(NDS)-0833).", "lab_check": "For transition-metal guests' own nuclei, the method missed its check against 28 measured couplings: HSE06's median error in a coupling's size was 39%, with 8 within 30%. DD-PBE0's was 39%, r²SCAN's 51% and PBEsol's 48%. Even the 16 d³ and d⁵ ions of V to Fe, which have little orbital moment, were all too small in size in HSE06, by 30 to 57%. The 5 d⁷ and d⁸ ions of Co, Ni and Cu, whose orbital term is left out, were all too large, by 15 to 216%. For nuclei other than transition-metal guests' own, the method passed its check against 73 measured couplings of 45 centres: HSE06's median error in a coupling's size was 7%, with 65 within 30%. DD-PBE0's was 7%, r²SCAN's 10% and PBEsol's 19%. HSE06's median error in 16 measured quadrupole couplings' sizes was 8%, and 58 of 71 centres had the point group of their source's model. Signs weren't checked, and many of the measured values were read from abstracts or from others' tables. Another 8 measured centres have no finished calculation.", "known_error": "In tests in HSE06 on a few centres, the largest coupling of the atom with the most spin changed by up to 7% in a cell twice as large (5 centres, in SiC, AlN, Si₃N₄ and HfO₂), by up to 3% with a higher cutoff and finer grids (9 centres), and by under 1% when relaxed further (10). In the first two of those tests, weaker couplings changed by up to 11% and 6%. All of those were at the Γ point. For five more centres in smaller cells of InGaZnO₄, In₂O₃ and ZnO, three of them at a mean-value point, the higher cutoff and finer grids changed none by over 4%. In narrower gaps the spin reaches further, and the errors are larger: for Se⁺ in Si, in PBEsol, 512 sites on a mesh changed the nearest Si's coupling by about 20%, and a weaker one by over a factor of two. Each PAW file was tested on a few small radicals or free ions, against all-electron X2C in PySCF in the same functional, with the coupling's operator by our own code. Each isotope below has VASP's error in a for the worst test with s-like spin, and for the worst with pure p or d spin, whose a comes from polarisation alone, where there was such a test. Those errors are percentages of the all-electron HSE06 value, and a positive one lies on the side away from zero. With p or d spin, much of r²SCAN's and PBEsol's difference from HSE06 in a is this error in the core's treatment, so b and the atoms' spins compare the functionals more fairly. The field gradients weren't tested in that way. Quadrupole couplings of B, Zn, Ga, Ge and In may be somewhat off. Searching 61 defects again, with three times the random moves, found a lower state at 7 of their 183 stable charges (4%).", "definitions": "Couplings are for H = S·A·I, with the state's whole spin S, and include the sign of the isotope's magnetic moment. The isotropic part a is the contact term. The axial part b is half of the dipolar principal value of largest size, so an axial tensor has a + 2b along its axis and a − b across it. At g = 2, 28.0 MHz splits a line by 1 mT. Vzz is the electric field gradient's principal value of largest size, and η is |Vxx − Vyy|/|Vzz|. In the methods other than HSE06, b and Vzz are from the principal values whose axes lie nearest to HSE06's. An atom's spin is the net spin, in electrons, of all the space that is nearer to it than to any other atom, so a vacancy's is shared among its neighbours. The parts by angular momentum are those within its PAW sphere, which misses much of a diffuse orbital and can take in some of a neighbour's. Places are in Å from the defect's middle. They and the axes are in the Cartesian frame of the primitive cell below. A small v is a vacancy.", "notes": ["Spin lies in the d shell of V. Except in high-spin d⁵ and octahedral d³, the missing orbital term can change its couplings by up to a factor of three, or even their sign."], "structure_in_HSE06": {"in_words": "One V lies on a 4-fold site of Si, with 4 C at 2.02 to 2.06 Å.", "atoms_as_element_x_y_z_spin": ["V 0.00 0.00 0.00 1.88", "C 0.00 1.92 -0.61 0.00", "C 1.67 -0.96 -0.61 0.00", "C -1.67 -0.97 -0.61 0.00", "C 0.00 0.00 2.06 0.00"]}, "spin_on_all_atoms_by_element": {"HSE06": {"C": 0.01, "Si": 0.11, "V": 1.88}, "DD-PBE0": {"C": 0.03, "Si": 0.14, "V": 1.83}, "r²SCAN": {"C": 0.03, "Si": 0.15, "V": 1.81}, "PBEsol": {"C": 0.09, "Si": 0.21, "V": 1.7}, "PBEsol on the mesh": {"C": 0.09, "Si": 0.2, "V": 1.71}}, "isotopes": {"⁵¹V": {"I": "7/2", "γ/2π_MHz/T": 11.213, "Q_barn": -0.052, "natural_abundance_percent": 99.75, "tests_on_radicals": {"with pure d spin": {"all_electron_a_in_HSE06_MHz": -278, "VASP's_error_percent": {"HSE06": 1, "PBEsol": 5}}}}, "²⁹Si": {"I": "1/2", "γ/2π_MHz/T": -8.465, "natural_abundance_percent": 4.6832, "tests_on_radicals": {"with s-like spin": {"all_electron_a_in_HSE06_MHz": -416, "VASP's_error_percent": {"HSE06": 1, "r²SCAN": -5, "PBEsol": 2}}, "with pure p spin": {"all_electron_a_in_HSE06_MHz": -145, "VASP's_error_percent": {"HSE06": 3, "r²SCAN": -15, "PBEsol": 8}}, "VASP's_error_in_b_in_HSE06_percent": -1}}, "¹³C": {"I": "1/2", "γ/2π_MHz/T": 10.708, "natural_abundance_percent": 1.07, "tests_on_radicals": {"with s-like spin": {"all_electron_a_in_HSE06_MHz": 288, "VASP's_error_percent": {"HSE06": 1, "r²SCAN": 9, "PBEsol": 5}}, "with pure p spin": {"all_electron_a_in_HSE06_MHz": 83.2, "VASP's_error_percent": {"HSE06": 5, "r²SCAN": 40, "PBEsol": 19}}, "VASP's_error_in_b_in_HSE06_percent": 3}}}, "about_the_shells": "No symmetry was imposed on the runs. The approximate point group has those of the crystal's operations that keep the nearby atoms within 0.07 Å (0.2 Å in a flexible network, if its bonds match), and the main spins and their couplings within 15%, in HSE06 or on a mesh if one was run. Spins and tensors are averaged over it, since the supercell and its k-point often have less symmetry than the defect. Where they split like nuclei by more than that, the group found is too low. A shell is the nuclei of one element that lie about as far from the defect's middle and whose principal values match within about 5% of the largest, by symmetry or by chance. Its values are their mean, and its place, neighbours and axis are those of one of them. Only the defect's own atoms, those with the most spin and the most strongly coupled are given, and none that lies nearly as close to the defect's image in the next cell. The values are for one frozen structure, whose spin can be gathered on fewer atoms than ESR finds. A real centre that hops or tunnels between like distortions shows their average, and one on another of the host's sites may differ.", "approximate_point_group": "C3v", "shells": [{"nucleus": "⁵¹V", "count": 1, "role": "the defect's own and the one with the most spin in HSE06", "place_Å": "0.00 0.00 0.00", "neighbours": "4 C at 2.02 to 2.06 Å", "spin_on_each_atom": {"HSE06": 1.876, "DD-PBE0": 1.832, "r²SCAN": 1.814, "PBEsol": 1.7, "PBEsol on the mesh": 1.71}, "spin_in_its_sphere_in_HSE06": {"s": 0.016, "p": 0.007, "d": 1.812}, "isotropic_a_MHz": {"HSE06": -70.4, "DD-PBE0": -66.8, "PBEsol": -61.1, "PBEsol on the mesh": -61.4}, "core's_part_of_a_in_HSE06_MHz": -231, "axial_b_MHz": {"HSE06": 6.64, "DD-PBE0": 6.45, "r²SCAN": 6.04, "PBEsol": 5.01, "PBEsol on the mesh": 7.0}, "principal_values_in_HSE06_MHz": [-77.0, -77.0, -57.1], "axis_of_b_in_HSE06": "0.00 0.00 1.00", "quadrupole_coupling_eQVzz/h_MHz": {"PBEsol": -1.44, "PBEsol on the mesh": -0.94}, "η_in_HSE06": 0.0}, {"nucleus": "²⁹Si", "count": 3, "place_Å": "-1.57 -0.91 -2.45", "from_the_nearest_atom_with_the_most_spin_Å": 3.05, "neighbours": "4 C at 1.85 to 1.91 Å", "spin_on_each_atom": {"HSE06": 0.007, "DD-PBE0": 0.008, "r²SCAN": 0.009, "PBEsol": 0.012, "PBEsol on the mesh": 0.011}, "spin_in_its_sphere_in_HSE06": {"s": 0.004, "p": 0.003}, "isotropic_a_MHz": {"HSE06": -16.6, "DD-PBE0": -18.3, "r²SCAN": -20.1, "PBEsol": -22.8, "PBEsol on the mesh": -22.4}, "axial_b_MHz": {"HSE06": -0.9, "DD-PBE0": -0.86, "r²SCAN": -0.84, "PBEsol": -0.7, "PBEsol on the mesh": -0.77}, "principal_values_in_HSE06_MHz": [-18.3, -15.8, -15.5], "axis_of_b_in_HSE06": "0.17 0.10 0.98"}, {"nucleus": "²⁹Si", "count": 6, "place_Å": "1.53 2.68 0.05", "from_the_nearest_atom_with_the_most_spin_Å": 3.09, "neighbours": "4 C at 1.84 to 1.90 Å", "spin_on_each_atom": {"HSE06": 0.009, "DD-PBE0": 0.01, "r²SCAN": 0.012, "PBEsol": 0.014, "PBEsol on the mesh": 0.013}, "spin_in_its_sphere_in_HSE06": {"s": 0.003, "p": 0.005}, "isotropic_a_MHz": {"HSE06": -15.3, "DD-PBE0": -17.2, "r²SCAN": -19.5, "PBEsol": -23.3, "PBEsol on the mesh": -20.6}, "axial_b_MHz": {"HSE06": -0.93, "DD-PBE0": -0.94, "r²SCAN": -0.96, "PBEsol": -0.96, "PBEsol on the mesh": -0.94}, "principal_values_in_HSE06_MHz": [-17.2, -14.5, -14.3], "axis_of_b_in_HSE06": "0.79 0.56 0.27"}, {"nucleus": "²⁹Si", "count": 3, "place_Å": "0.00 -1.77 2.59", "from_the_nearest_atom_with_the_most_spin_Å": 3.14, "neighbours": "4 C at 1.85 to 1.91 Å", "spin_on_each_atom": {"HSE06": 0.008, "DD-PBE0": 0.009, "r²SCAN": 0.01, "PBEsol": 0.011, "PBEsol on the mesh": 0.013}, "spin_in_its_sphere_in_HSE06": {"s": 0.003, "p": 0.004}, "isotropic_a_MHz": {"HSE06": -14.1, "DD-PBE0": -15.7, "r²SCAN": -17.3, "PBEsol": -19.3, "PBEsol on the mesh": -19.7}, "axial_b_MHz": {"HSE06": -0.85, "DD-PBE0": -0.85, "r²SCAN": -0.84, "PBEsol": -0.83, "PBEsol on the mesh": -0.81}, "principal_values_in_HSE06_MHz": [-15.8, -13.4, -13.2], "axis_of_b_in_HSE06": "0.00 0.88 -0.48"}, {"nucleus": "¹³C", "count": 1, "place_Å": "0.00 0.00 2.06", "from_the_nearest_atom_with_the_most_spin_Å": 2.06, "neighbours": "3 Si at 1.85 Å and 1 V at 2.06 Å", "spin_on_each_atom": {"HSE06": 0.002, "DD-PBE0": 0.005, "r²SCAN": 0.006, "PBEsol": 0.009, "PBEsol on the mesh": 0.012}, "spin_in_its_sphere_in_HSE06": {"s": -0.004, "p": -0.018}, "isotropic_a_MHz": {"HSE06": -13.6, "DD-PBE0": -13.1, "r²SCAN": -11.5, "PBEsol": -12.3, "PBEsol on the mesh": -12.8}, "core's_part_of_a_in_HSE06_MHz": 1.56, "axial_b_MHz": {"HSE06": 0.62, "DD-PBE0": 0.6, "r²SCAN": 0.59, "PBEsol": 0.5, "PBEsol on the mesh": 0.47}, "principal_values_in_HSE06_MHz": [-14.2, -14.2, -12.4], "axis_of_b_in_HSE06": "0.00 0.00 1.00"}, {"nucleus": "¹³C", "count": 3, "place_Å": "-1.67 -0.97 -0.61", "from_the_nearest_atom_with_the_most_spin_Å": 2.03, "neighbours": "3 Si at 1.84 to 1.85 Å and 1 V at 2.03 Å", "spin_on_each_atom": {"HSE06": -0.001, "DD-PBE0": 0.003, "r²SCAN": 0.002, "PBEsol": 0.01, "PBEsol on the mesh": 0.009}, "spin_in_its_sphere_in_HSE06": {"s": -0.004, "p": -0.019}, "isotropic_a_MHz": {"HSE06": -12.5, "DD-PBE0": -11.9, "r²SCAN": -10.8, "PBEsol": -10.9, "PBEsol on the mesh": -11.0}, "core's_part_of_a_in_HSE06_MHz": 1.78, "axial_b_MHz": {"HSE06": 0.41, "DD-PBE0": 0.39, "r²SCAN": 0.3, "PBEsol": 0.3, "PBEsol on the mesh": 0.28}, "principal_values_in_HSE06_MHz": [-13.1, -12.6, -11.7], "axis_of_b_in_HSE06": "0.79 0.46 0.40"}, {"nucleus": "¹³C", "count": 1, "place_Å": "0.00 0.00 -3.06", "from_the_nearest_atom_with_the_most_spin_Å": 3.06, "neighbours": "4 Si at 1.90 to 1.91 Å", "spin_on_each_atom": {"HSE06": -0.002, "DD-PBE0": -0.002, "r²SCAN": -0.002, "PBEsol": 0.0, "PBEsol on the mesh": -0.001}, "spin_in_its_sphere_in_HSE06": {"p": -0.002}, "isotropic_a_MHz": {"HSE06": -0.72, "DD-PBE0": -0.65, "r²SCAN": -0.97, "PBEsol": -0.72, "PBEsol on the mesh": -0.78}, "core's_part_of_a_in_HSE06_MHz": 0.17, "axial_b_MHz": {"HSE06": 0.67, "DD-PBE0": 0.66, "r²SCAN": 0.67, "PBEsol": 0.6, "PBEsol on the mesh": 0.61}, "principal_values_in_HSE06_MHz": [-1.4, -1.4, 0.63], "axis_of_b_in_HSE06": "0.00 0.00 1.00"}, {"nucleus": "²⁹Si", "count": 3, "place_Å": "-3.08 -1.78 2.58", "from_the_nearest_atom_with_the_most_spin_Å": 4.39, "neighbours": "4 C at 1.88 to 1.90 Å", "spin_on_each_atom": {"HSE06": 0.0, "DD-PBE0": 0.0, "r²SCAN": 0.0, "PBEsol": 0.001, "PBEsol on the mesh": 0.001}, "isotropic_a_MHz": {"HSE06": -0.73, "DD-PBE0": -0.89, "r²SCAN": -1.09, "PBEsol": -1.43, "PBEsol on the mesh": -1.35}, "axial_b_MHz": {"HSE06": -0.18, "DD-PBE0": -0.17, "r²SCAN": -0.17, "PBEsol": -0.17, "PBEsol on the mesh": -0.16}, "principal_values_in_HSE06_MHz": [-1.08, -0.56, -0.55], "axis_of_b_in_HSE06": "0.70 0.41 -0.58"}], "agreement_between_methods": {"about": "Each is against HSE06. The overlap is 1 − Σ|s − s′|/Σ(|s| + |s′|) over all atoms, and is 1 where their spins are the same. The counts and the mean are over the shells above that have a principal value of 5 MHz or more in HSE06, and the mean is of the changes' sizes, in the principal value whose axis lies nearest to that of HSE06's largest.", "DD-PBE0": {"overlap_of_the_atoms'_spins": 0.98, "shells_with_the_same_sign_of_a": "6 of 6", "same_strongest_shell": true, "mean_change_in_the_largest_principal_value_percent": 7}, "r²SCAN": {"overlap_of_the_atoms'_spins": 0.97, "shells_with_the_same_sign_of_a": "6 of 6", "same_strongest_shell": true, "mean_change_in_the_largest_principal_value_percent": 27}, "PBEsol": {"overlap_of_the_atoms'_spins": 0.91, "shells_with_the_same_sign_of_a": "6 of 6", "same_strongest_shell": true, "mean_change_in_the_largest_principal_value_percent": 25}}, "host_crystal": {"space_group": "P6_3mc", "primitive_cell_Å": ["3.0779 0.0000 0.0000", "-1.5390 2.6655 0.0000", "0.0000 0.0000 10.0772"], "supercell_matrix": [[0, 4, 0], [2, -1, -1], [-5, -2, 0]], "nearest_image_Å": 12.3}, "run_times": ["a rough start in PBEsol or PBEsol+U, an HSE06 relaxation, and the couplings in HSE06 and then in the three other methods, and in PBEsol on a mesh, in VASP (160 atoms): 3,404 s on 16 vCPUs (AMD EPYC)."]}